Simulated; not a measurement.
{"formula": "CaSi2B2O8", "space_group": "Pnma", "property": "the electronic and static permittivities, Born charges and optical vibrations at Γ", "method": {"name": "the dielectric response, starting from the crystal as relaxed in PBE+D3", "program": "our DFT code", "run_in": "PBE+D3", "as_run": ["Our DFT code calculated the response to a field and the vibrations at Γ by perturbation theory in PBE+D3, for the relaxed crystal."], "by_quantity": ["birefringence: PBE+D3, of the electrons alone, at long wavelengths; in size", "refractive index: PBE+D3, of the electrons alone, at long wavelengths"], "in_general": "Perturbation theory gives the electronic permittivity and, except in most magnets, the Born charges. Where it can't take the ground state's functional, another stands in. Harmonic vibrations give the ions' part. Against measurements, r²SCAN's electronic permittivity was typically 5% off (HSE06's 2%), at worst 31% high or 66% low, and the top frequency 3%. Across 120 crystals, r²SCAN's static permittivity was typically 4% off below 20, and 21% above. Our DFT code gives the electrons' response and force constants. A repeat uses VASP. Our own scripts take slopes where runs give only forces or Berry phases, impose symmetry and sum rules, find the modes, and apply Gonze and Lee's formulas."}, "notes": ["Our DFT code calculated the response to a field and the vibrations at Γ by perturbation theory in PBE+D3, for the relaxed crystal."], "structure": {"cell": {"a": 8.047, "b": 7.761, "c": 8.799}, "sites": [["Ca", "4c", 0.1159, 0.25, 0.0764], ["Si", "8d", 0.0523, 0.0558, 0.6924], ["B", "8d", 0.2425, 0.0798, 0.4195], ["O", "4c", 0.3188, 0.25, 0.4292], ["O", "4c", 0.4826, 0.25, 0.8371], ["O", "8d", 0.1017, 0.08, 0.3136], ["O", "8d", 0.1254, 0.0432, 0.8658], ["O", "8d", 0.1938, 0.0033, 0.5679]], "relaxed_in": "PBE+D3", "starting_structure": "a measured one from the Crystallography Open Database"}, "values": {"electronic_permittivity": 2.84, "static_permittivity": 7.4, "refractive_index": 1.685, "birefringence": 0.005, "lowest_optical_vibration_at_Γ_in_cm⁻¹": 99, "highest_vibration_at_Γ_without_the_longitudinal_shift_in_cm⁻¹": 1145, "highest_vibration_at_Γ_with_the_longitudinal_shift_in_cm⁻¹": 1179}, "notes_on_the_results": {"notes": ["Electronic permittivity ε∞, with the ions held: 2.83 along a, 2.84 along b and 2.84 along c, with a mean of 2.84. Well below the gap and above the vibrations, the mean gives a refractive index of 1.685, and the birefringence is 0.005.", "Born charges in e, as means over directions, with their range over an element's sites: Ca +2.53, Si +3.23, B +2.53, O −1.77 to −1.70.", "Static permittivity, with the ions free and the cell held: 7.25 along a, 7.64 along b and 7.25 along c, with a mean of 7.38. Of the 4.54 that the ions add to the mean, 0.72 comes from the vibration at 190 cm⁻¹ (kinetic energy 77% Ca and 14% O), 0.50 from that at 196 cm⁻¹ (72% Ca and 23% O) and 0.45 from that at 203 cm⁻¹ (78% Ca and 17% O). The lowest vibration that adds 0.1 or more is at 99 cm⁻¹ (73% O and 16% Si), and adds 0.18. The polar vibrations' mean frequency, weighted by what each adds and taken over inverse squares, is 229 cm⁻¹.", "Optical vibrations at Γ, without the longitudinal shift, run from 99 to 1145 cm⁻¹, and number 153. The lowest one's kinetic energy is 73% O and 16% Si, and the highest one's 50% O and 42% B. With the field that a long polar wave brings, the highest frequency in any direction is 1179 cm⁻¹, and that vibration's kinetic energy is 51% O, 35% B and 15% Si."]}, "run_times": {"this_calculation": ["Our DFT code, PBE+D3 DFPT Γ-point phonons, permittivity and Born charges with their ground state (52 atoms, 3×3×3 k-mesh): 12 min on 16 vCPUs (AMD EPYC)."]}}